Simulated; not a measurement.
{"formula": "SnTe", "space_group": "Fm-3m", "property": "the optical frequencies, with the atoms that move in each", "method": {"name": "lattice dynamics at Γ, starting from the crystal as relaxed in revPBE+D3", "program": "our DFT code", "run_in": "revPBE+D3", "as_run": ["Our DFT code calculated the vibrations at Γ by perturbation theory in revPBE+D3, for the relaxed crystal."], "in_general": "The harmonic frequencies at the zone centre of the primitive cell are calculated in the ground state's own method and magnetic order, for a metal or an insulator. They leave out the longitudinal shift, anharmonicity and the rest of the zone, so they can't show that a crystal is stable. Against 15 or more crystals' measurements, r²SCAN's and HSE06's highest frequency was typically 2 or 3% off, more if soft. Our DFT code gives the force constants, or VASP the forces on displaced atoms, from which our own scripts take them. The scripts impose the crystal's symmetry and the acoustic sum rule, and find the modes."}, "notes": ["Our DFT code calculated the vibrations at Γ by perturbation theory in revPBE+D3, for the relaxed crystal."], "values": {"lowest_optical_vibration_at_Γ_in_cm⁻¹": 49, "highest_vibration_at_Γ_without_the_longitudinal_shift_in_cm⁻¹": 49}, "structure": {"cell": {"a": 6.267}, "sites": [["Sn", "4a", 0, 0, 0], ["Te", "4b", 0.5, 0.5, 0.5]], "relaxed_in": "revPBE+D3", "starting_structure": "a measured one from the Crystallography Open Database"}, "notes_on_the_results": {"notes": ["Optical vibrations at Γ in cm⁻¹: 49 (×3). Its kinetic energy is 52% Sn and 48% Te.", "Each element's frequency in cm⁻¹, if one of its atoms moved in every primitive cell, all in step, with the other atoms held, as a root mean square over sites and directions: Sn 35 and Te 34. The root mean square of all the frequencies at Γ, with the three acoustic ones as zero, is 35 cm⁻¹."]}, "run_times": {"this_calculation": ["Our DFT code, revPBE+D3 DFPT Γ-point phonons with their ground state (2 atoms, 15×15×15 k-mesh): 22 s on 4 vCPUs (Intel Xeon)."]}}